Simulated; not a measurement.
{"formula": "LiIrTeO6", "space_group": "P-31c", "property": "magnetic ground state among collinear orders", "method": {"name": "r²SCAN", "program": "The DFT code, and the DFT code for spin–orbit coupling, in r²SCAN's locally collinear form", "known_error": "On oxides and halides that come out as metals without a U in our tests, it told rightly whether a magnet has a net moment or is an antiferromagnet in 25 of 44, and gave moments to 32 of 38 that have no magnetic order. Its competing phases and elements may have used any of our builds. Put on one zero, their energies agreed within 0.13 meV per atom in nine of ten, but about one magnetic run in fifty ended in another state."}, "notes": ["The moments are spins alone, and a site's is that within a sphere whose radius is about 0.4 of its atom's shortest bond. That holds only a third to three quarters of a 4d or 5d ion's spin.", "The values with spin–orbit coupling rest on a further run, with no atom moved and the spins started along c. All the others leave it out.", "Without a U, r²SCAN can turn an insulating oxide or halide with moments into a metal.", "The magnetic orders were compared without spin–orbit coupling, which is strong on Ir, and can change which is lowest.", "r²SCAN can give a metal moments that are too large, or that the real one lacks, and can choose the wrong order."], "caution": "Some of these results are doubtful; see the notes after them.", "structure": {"cell": {"a": 5.154, "c": 9.165}, "sites": [["Li", "2b", 0, 0, 0], ["Ir", "2c", "1/3", "2/3", 0.25], ["Te", "2d", "2/3", "1/3", 0.25], ["O", "12i", -0.0006, 0.3581, 0.1363]], "relaxed_in": "r²SCAN", "starting_structure": "a calculated one from the Alexandria database"}, "values": {"magnetic_order": "antiferromagnetic", "kind_of_order_is_decided_in_this_method": true, "net_moment_μB_per_formula_unit": 0.0, "site_moments_μB": {"Ir": [0.79, -0.79], "O": [0.13, -0.13]}, "with_spin_orbit": {"sizes_of_spin_moments_μB": {"Ir": 0.71}}, "without_it_on_the_same_k_points": {"sizes_of_spin_moments_μB": {"Ir": 0.79}}, "list_of_orders": [{"order": "the ground state's order (spins opposed in none of the Ir–Ir pairs at 5.15 Å and all at 5.46 Å)", "energy_meV_per_magnetic_atom": -5.8}, {"order": "spins opposed in none of the Ir–Ir pairs at 5.15 Å and half at 5.46 Å", "energy_meV_per_magnetic_atom": -3.0}, {"order": "parallel spins", "energy_meV_per_magnetic_atom": 0}, {"order": "spins opposed in 2/3 of the Ir–Ir pairs at 5.15 Å and half at 5.46 Å", "energy_meV_per_magnetic_atom": 84}]}, "ground_state": {"method": "r²SCAN", "program": "The DFT code, and the DFT code for spin–orbit coupling, in r²SCAN's locally collinear form", "energy_above_hull_meV_per_atom": 55}, "notes_on_the_results": {"notes": ["By their coarse meshes of k-points, the list's energies can be several meV off.", "Spins are parallel out to 5.15 Å, and opposed in all of the Ir–Ir pairs at 5.46 Å and in all at 7.51 Å. The spins form alternating (001) layers, 4.6 Å apart.", "This is the lowest state found from seven collinear starts. The list's distances and energies, per Ir, are from rougher runs with fewer k-points, on the structure relaxed from parallel spins. With the full k-points, and relaxed only where that promised a gain, this state lies 4.7 meV per Ir below parallel spins. Relaxing this order promised next to no gain, so its structure is the one to which the parallel start relaxed. The list leaves out further states, from +85 up.", "The Ir ions lie on a symmetry axis and, by a rough count from the net moment, may have their d level partly filled, and no run started from a Jahn–Teller distortion that alternates from ion to ion. So r²SCAN could have missed a gap that needs such a distortion, or an order of the orbitals or charges.", "By the formula's charges, its Ir has four 5d electrons, and in an octahedron spin–orbit coupling usually leaves such an ion with no moment (J = 0). So the real crystal may well have no moments on Ir, and no order of them. In our tests K₂OsBr₆ and Ba₂YIrO₆ kept their moments even with the coupling, though both are really non-magnetic (Warzanowski et al., doi:10.1103/PhysRevB.108.125120, 2023; and Hammerath et al., arXiv:1707.06027, 2017).", "With spin–orbit coupling, Ir's spin density can point many ways within each atom, and r²SCAN has no unique form for that. The run with it takes the locally collinear form, which follows the spin's direction at each point. The gap and Ir's spin can depend strongly on that choice, and on the code. The projected form, which is the DFT code's default and takes only the spin along one axis, tends to give narrower gaps, and the multicollinear form wider ones. None is known to be the most accurate.", "The integral of the spin density's size, whatever its direction, is 1.83 μB per formula unit with the coupling and 2.02 without it."]}}